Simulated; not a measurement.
{"formula": "C16H24CaN6O10S4", "space_group": "P-1", "property": "refractive index and optical absorption", "method": {"name": "r²SCAN+rVV10 by independent particles, moved to HSE06's gap, without excitons, local fields, phonons or spin–orbit coupling", "program": "dft", "known_error": "In our tests on three crystals of molecules or rare-gas atoms the refractive index was 6 to 9% too high, partly because their relaxed cells are denser than the measured ones."}, "notes": ["Local fields, which are strong in a molecule or a molecular ion, would lower the index most along its bonds, and can halve the birefringence, though they hardly changed a carbonate's.", "The onsets rest on HSE06's gap, which is too narrow in such crystals, and leave out excitons, which lower a real edge and so take back much of that error, or reverse it. In our two tests, that gap lay 0.3 and 0.4 eV above the measured edge of absorption.", "Coordinates of k are in the reciprocal axes of the conventional cell.", "The remaining notes are on the crystal's structure and ground state.", "In a crystal of molecules, the gap in r²SCAN+rVV10 was typically 35 to 45% narrower than by G₀W₀ in our tests."], "structure": {"cell": {"a": 6.662, "b": 9.652, "c": 10.758, "alpha": 64.03, "beta": 86.61, "gamma": 83.13}, "sites": [["Ca", "1a", 0, 0, 0], ["C", "2i", 0.0468, 0.3665, 0.4234], ["C", "2i", 0.0913, 0.2451, 0.5529], ["C", "2i", 0.0907, 0.3439, 0.3056], ["C", "2i", 0.1774, 0.1023, 0.5638], ["C", "2i", 0.1789, 0.2014, 0.3162], ["C", "2i", 0.2227, 0.0765, 0.4463], ["C", "2i", 0.3112, 0.9246, 0.4612], ["C", "2i", 0.432, 0.547, 0.7098], ["O", "2i", 0.0992, 0.7363, 0.0985], ["O", "2i", 0.1348, 0.0565, 0.1665], ["O", "2i", 0.1638, 0.3343, 0.0474], ["O", "2i", 0.3024, 0.0638, 0.8854], ["O", "2i", 0.4589, 0.1545, 0.1568], ["N", "2i", 0.3365, 0.8116, 0.5822], ["N", "2i", 0.3847, 0.5652, 0.8236], ["N", "2i", 0.4174, 0.6738, 0.5874], ["H", "2i", -0.0242, 0.4781, 0.4128], ["H", "2i", 0.04, 0.6796, 0.0565], ["H", "2i", 0.0579, 0.2603, 0.6464], ["H", "2i", 0.0555, 0.4359, 0.2042], ["H", "2i", 0.2108, 0.0078, 0.6646], ["H", "2i", 0.2226, 0.6792, 0.1488], ["H", "2i", 0.3571, 0.1636, 0.8482], ["H", "2i", 0.3446, 0.6739, 0.8146], ["H", "2i", 0.3539, 0.9088, 0.3684], ["H", "2i", 0.4064, 0.9898, 0.8732], ["H", "2i", 0.3574, 0.4718, 0.9128], ["H", "2i", 0.4532, 0.6582, 0.4998], ["S", "2i", 0.239, 0.1857, 0.1597], ["S", "2i", 0.4844, 0.6276, 0.2884]], "relaxed_in": "r²SCAN+rVV10", "starting_structure": "a measured one from the Crystallography Open Database"}, "values": {"refractive_index_at_long_wavelengths": 1.82, "electronic_permittivity": 3.32, "refractive_index_at_589_nm": 1.91, "refractive_index_at_589_nm_by_polarisation": {"at 15° from a": 1.59, "at 9° from c": 1.84, "at 33° from b": 2.24}, "birefringence_at_long_wavelengths": 0.499, "birefringence_at_589_nm": 0.649, "abbe_number": 11, "onset_of_direct_absorption_at_1_per_μm_eV": 3.59, "onset_above_band_gap_eV": 0.0, "onset_of_direct_absorption_at_10_per_μm_eV": 3.59, "direct_absorption_at_589_nm_per_μm": 0, "efficiency_of_an_ideal_solar_cell_0.5_μm_thick_by_direct_absorption_percent": 0.9}, "ground_state": {"method": "r²SCAN+rVV10", "program": "dft", "energy_above_hull_meV_per_atom": 191, "magnetic_order": "none"}, "notes_on_the_results": {"notes": ["Every transition is moved up by 0.75 eV, which makes the least direct gap 3.59 eV, as in HSE06. That is also its band gap.", "The transition across r²SCAN+rVV10's least direct gap, at a point near k = (0.08, 0.31, 0.42), is allowed: its Kane energy 2|p|²/m is 1.61 eV, as a mean over polarisations.", "Some polarisation reaches 1 per μm at 3.59 eV, and at 4.32 eV all of them do, a spread of 0.73 eV. The first polarisation lies at 39° from b and the last at 39° from a, 74° apart.", "Up to 11 eV, the mean ε₂, smoothed by 0.1 eV, has peaks of 5.2 at 3.7 eV, 1.8 at 4.8 eV, 2.5 at 5.9 eV and 2.0 at 6.5 eV.", "The remaining notes are on the crystal's structure and ground state.", "Its volume ends 5% smaller than in the measured structure from which it began. The calculation leaves out thermal and zero-point expansion."]}, "run_times": {"this_property": ["HSE06 single point with band energies (61 atoms, 18 k-points, bands at 9 k-points): 36 s on 32 vCPUs (AMD EPYC).", "r²SCAN+rVV10 single point with independent-particle optics (61 atoms, 36 k-points, 18-point k-mesh for the optics, 260 bands, k·p interpolation between the k-points): 2.7 min on 16 vCPUs (Intel Xeon).", "r²SCAN+rVV10 single point with independent-particle optics (61 atoms, 36 k-points, 1 k-point for the optics, 91 empty bands): 65 s on 16 vCPUs (Intel Xeon).", "Together these used 80 vCPU-minutes."]}}